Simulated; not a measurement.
{"capacitor": "A film of wurtzite Zn₀.₆₇Mg₀.₃₃O (0001), 8 cation planes thick, at the polar bulk's lattice, between Zr(0001) electrodes", "model": "It's a periodic stack at 0 K, which starts as one domain with abrupt, coherent interfaces, though the search may move their outermost anions. One slab of the electrode joins the film's top to the next image's bottom, which shorts the capacitor. The cell's area is 27.2 Å², each plane has 3 of the film's cations, and the electrodes are strained onto it. The alloy is one ordered arrangement, with the same composition in every layer, and its rarer cations in zigzag chains of neighbours across the film, so its gap can differ from a random alloy's. Unless a change is named, the film starts stoichiometric, in whole bilayers. Polarisation is counted from the flat, layered form's, so it points to the metal-polar face.", "method": "Plane-wave PAW DFT in VASP 6.6.1 at 520 eV, with 6 irreducible k-points, Gaussian smearing of 0.15 eV and no spin. For each face the learned potential PET-MAD proposed structures, from a basin-hopping search of the registry and the outermost atoms' places, at one orientation of the electrode. Where it found several low ones, they were ranked by three DFT steps each, in a film of 6 cation planes whose middle was held as in the bulk. The whole stack's atoms and its third cell vector were then relaxed in r²SCAN+rVV10, with PET-MAD proposing the steps. Every other method is a single point on that structure. A barrier is the distance from the Fermi level to the film's band edge, extrapolated to its outermost cations along the straight line of the electrostatic potential at its middle's atoms, whose slope is the field. In a polar (001) fluorite that line is fitted with a tail from each face, which falls to 31% a plane, so its field is the one that the middle would have without the faces' distortions. r²SCAN+rVV10's edges are those of a crystal that repeats the film's middle, on a Γ-centred mesh and without spin–orbit coupling. Each other method's edges are those, moved by its difference from r²SCAN+rVV10 in the bulk. r²SCAN+rVV10, PBEsol, LDA and RPBE, whose gaps are too small, are each self-consistent in the whole stack. The values with HSE06's edges keep r²SCAN+rVV10's potential and Fermi level in the stack. The polarisation is the Berry phase of the crystal that repeats the middle, and the displacement field adds the electrons' response to the film's field, by PBEsol's optical permittivity. A layer's offset is null where it lacks a fifth or more of the bulk's anions. A contact is a pair within 1.2 times the sum of its covalent radii, and isn't a bond where anions lie between two metals.", "known_errors": "These ideal interfaces miss our marks against measured ones, which are rough, oxidised and full of defects. Our 52 barriers with HSE06's edges are a mean of 0.6 eV (28%) off, counting three that we couldn't calculate as wholly wrong, and their changes between electrodes 0.47 eV (94%), with 71% of signs right. In GaN the Fermi level always came out too near the valence band, by up to 1.2 eV. In our own tests, HSE06 in the whole stack differed from its edges alone by a mean of 0.15 eV, and by up to 0.7 (25%). An electrode twice as thick moved two stacks' barriers by up to 0.07 eV (3%), and Quantum ESPRESSO matched VASP's PBEsol barriers to a mean of 0.01 eV (under 1%). The barriers' changes on switching also miss our mark. Eight are a mean of 0.7 eV (130%) from measured ones, which is worse than guessing no change. SrRuO₃'s screening length on BaTiO₃ is 2.1 and 3.4 times two measured ones. An electrode twice as thick moved two stacks' changes by 0.05 eV (14 and 10%). Faces of nearly the same energy can have very different barriers, and the search can miss a lower one. Between HfO₂, Hf₀.₅Zr₀.₅O₂ and ZrO₂ on one electrode, beyond the usual shift between those films, 30% of the barriers differed by over 0.25 eV (14% of their mean), and the worst by 2.5 eV, which can reverse the change on switching. So such a difference may come from the face that was found, and not from the film or electrode.", "numerical_checks": "The relaxation took 8 DFT points, and left a largest force of 0.025 eV/Å. A single point with spin ended with no moment over 0.05 µB. A finer k-mesh moves PBEsol's barriers by up to 0.059 eV (3.6% of its gap), and the voltage across the film from 0.701 to 0.721 V (by 3%).", "doubts": ["Some of these results are doubtful; see the notes after them."], "the_film's_bulk": {"lattice": "stress-free", "atoms_in_its_cell": 12, "that_cell's_r²SCAN+rVV10_edges_A": [5.607, 5.609, 5.167], "angles_deg": [90.0, 90.0, 120.0], "gaps_eV": {"r²SCAN+rVV10": 2.15, "PBEsol": 1.62, "LDA": 1.66, "RPBE": 1.83, "HSE06": 3.45}, "the_polar_phase's_r²SCAN+rVV10_polarisation_across_the_film_uC_per_cm2": 82.8, "its_PBEsol_optical_permittivity": 4.1}, "the_electrodes": {"crystal": "hcp Zr", "face": "Zr(0001)", "r²SCAN+rVV10_bulk_a_b_c_A": [3.236, 3.236, 5.14], "principal_strains_to_fit_the_film_percent": [0.1, 0.1], "atomic_planes": 4, "atoms_in_its_first_plane": {"Zr": 3}}, "on_switching": {"about": "The downward state is the upward one inverted. Each polarity has its own lowest interfaces, so these include any change in their bonding or registry, which a real electrode may not follow. The effective screening length is ε₀ times the barrier's change over the displacement field's, and is negative where that bonding outweighs the imperfect screening.", "either_electrode": {"electron_barrier_with_the_polarisation_pointing_away_less_towards_it_eV": {"r²SCAN+rVV10": -0.95, "PBEsol": -0.7, "LDA": -0.71, "RPBE": -0.83, "the_methods_agree_in_sign": "yes", "PBEsol_on_a_finer_k-mesh": -0.72}, "r²SCAN+rVV10_effective_screening_length_A": -0.048}}, "polarised_upwards": {"outcome": "It stays polar, with 103% of the bulk's polarisation across its middle.", "between_the_outermost_cation_planes_A": 17.81, "barriers_at_the_bottom_and_top_eV": {"HSE06's edges on r²SCAN+rVV10's line-up": {"for_electrons": [-0.54, 0.41], "for_holes": [3.97, 3.02]}, "r²SCAN+rVV10": {"for_electrons": [-0.93, 0.02], "for_holes": [3.06, 2.11]}, "PBEsol": {"for_electrons": [-0.9, -0.2], "for_holes": [2.51, 1.81]}, "LDA": {"for_electrons": [-0.9, -0.19], "for_holes": [2.54, 1.84]}, "RPBE": {"for_electrons": [-0.89, -0.07], "for_holes": [2.71, 1.88]}, "PBEsol_on_a_finer_k-mesh": {"for_electrons": [-0.86, -0.14], "for_holes": [2.47, 1.75]}}, "upward_field_in_the_film_MV_per_cm": {"r²SCAN+rVV10": 5.3, "PBEsol": 3.9, "LDA": 4.0, "RPBE": 4.6}, "r²SCAN+rVV10_in_the_middle": {"upward_polarisation_of_its_structure_at_no_field_uC_per_cm2": 85.1, "upward_displacement_field_uC_per_cm2": 87.1, "strain_across_the_film_percent": 0.4}, "r²SCAN+rVV10_cation_planes_from_the_bottom": {"height_A": [0.0, 2.59, 5.19, 7.78, 10.37, 12.96, 15.63, 17.81], "cations'_offset_above_their_layer's_anions_A": [2.74, 0.64, 0.64, 0.63, 0.63, 0.62, 0.69, -3.04], "that_offset_in_the_bulk_A": [0.61, 0.61, 0.61, 0.61, 0.61, 0.61, 0.61, 0.61], "states_at_the_Fermi_level_per_eV_and_cation": [0.15, 0.016, 0.01, 0.0068, 0.0034, 0.0031, 0.024, 0.057], "cations'_mean_Bader_charge_e": [0.39, 1.4, 1.4, 1.4, 1.41, 1.41, 1.01, -0.11]}, "r²SCAN+rVV10_interfaces": {"bottom": {"outermost_cations_to_the_electrode's_first_plane_A": 2.29, "that_plane's_buckling_A": 0.02, "outermost_non-metals'_heights_beyond_those_cations_A": {"O": [1.02, 3.59, 3.6]}, "contacts_from_the_film_to_the_electrode": [{"pair": "O–Zr", "per_nm2": 55.1, "shortest_and_mean_A": [2.16, 2.27]}, {"pair": "Zn–Zr", "per_nm2": 22.0, "shortest_and_mean_A": [2.81, 2.94]}, {"pair": "Mg–Zr", "per_nm2": 11.0, "shortest_and_mean_A": [3.02, 3.03]}], "this_face_has_reacted": "The electrode took 3 of the film's O in each cell, against 3 of its cations in a plane.", "Bader_charge_of_the_electrode's_nearer_half_e_per_nm2": 16.34, "outermost_non-metals'_mean_Bader_charges_e": {"O": -1.49}, "search": "PET-MAD relaxed 192 structures, and DFT tried 2. In J/m² over the chosen one they had 0.00, 0.02 in r²SCAN+rVV10, roughly, and 0.00, 0.26 on PET-MAD."}, "top": {"outermost_cations_to_the_electrode's_first_plane_A": 2.33, "that_plane's_buckling_A": 0.44, "outermost_non-metals'_heights_beyond_those_cations_A": {"O": [1.63, 3.75, 3.75]}, "contacts_from_the_film_to_the_electrode": [{"pair": "O–Zr", "per_nm2": 55.1, "shortest_and_mean_A": [2.07, 2.26]}, {"pair": "Zn–Zr", "per_nm2": 22.0, "shortest_and_mean_A": [2.78, 2.93]}, {"pair": "Mg–Zr", "per_nm2": 14.7, "shortest_and_mean_A": [3.23, 3.42]}], "the_film_is_reconstructed_here": "Its outermost cations lie up to 1.7 Å from the bulk's sites.", "this_face_has_reacted": "The electrode took 3 of the film's O in each cell, against 3 of its cations in a plane.", "Bader_charge_of_the_electrode's_nearer_half_e_per_nm2": 18.29, "outermost_non-metals'_mean_Bader_charges_e": {"O": -1.49}, "search": "PET-MAD relaxed 192 structures, and DFT tried 4. In J/m² over the chosen one they had 0.23, 0.00, 0.11, 0.20 in r²SCAN+rVV10, roughly, and -0.00, 0.00, 0.00, 0.07 on PET-MAD."}}, "r²SCAN+rVV10_structure": {"formula": "O24Mg8Zn16Zr12", "cell_A": [[5.607, 0.0, 0.0], [-2.804, 4.858, 0.0], [-0.512, -0.181, 30.316]], "atoms_x_y_z_A": "Zr 0.01 3.41 -4.90; Zr 2.87 1.77 -4.90; Zr 0.08 0.21 -4.90; O -0.88 1.79 -3.60; O 1.93 0.18 -3.59; Zr 3.79 0.12 -2.30; Zr -1.83 3.38 -2.28; Zr 1.00 1.82 -2.27; O 2.03 3.57 -1.02; Zn 2.67 1.40 -0.05; Zn -0.16 3.07 -0.04; Mg 0.03 0.20 0.09; O 2.79 1.59 1.92; O -0.02 3.24 1.93; O 2.80 4.84 2.01; Zn 1.85 3.21 2.56; Zn 4.65 1.63 2.60; Mg -0.93 4.85 2.62; O 1.85 3.23 4.54; O 4.65 1.61 4.55; O -0.96 4.85 4.57; Mg 2.77 4.85 5.19; Zn -0.01 3.23 5.19; Zn 2.78 1.62 5.19; O 2.80 4.85 7.15; O -0.01 3.23 7.15; O 2.79 1.61 7.15; Mg -0.94 4.85 7.76; Zn 4.66 1.61 7.79; Zn 1.86 3.23 7.79; O -0.96 4.85 9.71; O 4.67 1.60 9.76; O 1.86 3.24 9.76; Zn -0.02 3.25 10.37; Zn 2.79 1.60 10.37; Mg -2.80 4.85 10.38; O 0.04 0.00 12.34; O -0.04 3.27 12.34; O 2.77 1.59 12.34; Zn 1.86 3.24 12.90; Zn 4.66 1.62 12.91; Mg -0.93 4.86 13.07; O 1.81 3.27 14.86; O 4.61 1.60 14.87; O 1.83 0.01 15.09; Mg 5.50 0.01 15.59; Zn -0.02 3.12 15.65; Zn 2.78 1.76 15.65; Mg 2.32 0.01 17.58; Zn 3.44 2.76 17.93; Zn 0.66 2.13 17.93; O 3.05 0.00 19.45; Zr 2.30 4.85 19.85; Zr -0.44 3.09 20.29; Zr 2.36 1.77 20.29; O 1.40 3.36 21.56; O 4.21 1.50 21.56; Zr 3.25 3.23 22.85; Zr 0.45 1.64 22.87; Zr 3.29 0.00 22.92"}}, "notes_on_the_results": {"doubts": ["In this stack, the bottom face reacted in the search and isn't abrupt, as the electrode took 3 of the film's O in each cell, against 3 of its cations in a plane.", "In this stack, the top face reacted in the search and isn't abrupt, as the electrode took 3 of the film's O in each cell, against 3 of its cations in a plane.", "In this stack, in r²SCAN+rVV10 a band edge at a face is past the Fermi level, so carriers have spilled into the film. "]}, "run_times": ["r²SCAN+rVV10 relaxation of the film's bulk crystal in VASP (12 atoms): 1,563 s on 32 vCPUs (AMD EPYC).", "r²SCAN+rVV10, PBEsol, LDA, RPBE, TASK band edges of the film's bulk crystal in VASP (12 atoms): 233 s on 32 vCPUs (AMD EPYC).", "HSE06 band edges of the film's bulk crystal in VASP (12 atoms): 1,247 s on 32 vCPUs (AMD EPYC).", "r²SCAN+rVV10 Berry phases and PBEsol optical permittivity of the film's bulk crystal in VASP (12 atoms): 594 s on 32 vCPUs (AMD EPYC).", "r²SCAN+rVV10 relaxation of an electrode's bulk crystal in VASP (2 atoms): 716 s on 16 vCPUs (AMD EPYC).", "search for an interface's structure with the learned potential PET-MAD, 2 runs (36 atoms): 133 to 174 s each on 32 vCPUs (AMD EPYC).", "first relaxation of a capacitor with the learned potential PET-MAD, 6 runs (48 to 60 atoms): 10 to 17 s each on 8 vCPUs (AMD EPYC, Intel Xeon).", "r²SCAN+rVV10 relaxation of a capacitor in VASP, with steps from PET-MAD, 6 runs (48 to 60 atoms): 830 to 2,928 s each on 32 vCPUs (AMD EPYC, Intel Xeon).", "r²SCAN+rVV10 single point of a capacitor in VASP, with Bader charges by critic2 (60 atoms): 601 s on 32 vCPUs (Intel Xeon).", "PBEsol, LDA, RPBE single points of a capacitor in VASP (60 atoms): 694 s on 32 vCPUs (Intel Xeon).", "PBEsol single point of a capacitor in VASP (60 atoms): 458 s on 32 vCPUs (AMD EPYC).", "r²SCAN+rVV10 single point of a capacitor with spin in VASP (60 atoms): 1,440 s on 32 vCPUs (AMD EPYC).", "r²SCAN+rVV10 band edges and Berry phase of a crystal that repeats the film's middle in VASP (12 atoms): 82 s on 32 vCPUs (AMD EPYC)."]}